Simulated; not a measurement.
{"subject": "Diffusion of Mo in place of Si, with one Si vacancy, along the (112)[1-10] symmetric tilt boundary of WSi2 (C11b)", "series": ["Vacancies, alone or with a guest, diffusing along the (112)[1-10] symmetric tilt boundary of WSi2 (C11b), in which the moving element changes", "Diffusion of Mo in place of Si, with one Si vacancy, along grain boundaries of WSi2 (C11b), in which the boundary changes"], "method": "Plane-wave PAW r²SCAN, at a cutoff of 450 eV, with no spin–orbit coupling, zero-point energy, tunnelling or entropy. The periodic cell has 168 sites and one defect, 9.1 Å from its images. Its size is fixed, as are the atoms at its second boundary, 14.1 Å away. The perfect crystal's cell has 81 sites, and meshes that are about as dense. A learned potential proposed the defect's forms and the hops between them, some of several atoms at once, within about 4.5 Å of the boundary. An optimiser of ours then relaxed on r²SCAN's forces the forms that might be lowest, and the forms and saddles of the lowest routes, aiming at 0.03 eV/Å, on 5 k-points and with a Gaussian smearing of 0.25 eV. Those runs had no spin. It passed by those of the host's hops that the potential, corrected by the case's DFT results, put about 0.3 eV or more under their route's top. For some lesser hop it found only a path that stays under the route's top, and no saddle. Hops in which atoms pass from site to site in a ring round the cell, or that take an antisite about half its width from the rest of the defect, were left out. Each relaxed hop was traced from end to end, in steps that move no atom by more than about 1 Å, so a short one may have no points but its ends and its top. No frequencies were calculated. Each energy is a single point on 24 k-points, with a search for lower electronic states, extrapolated from a smearing of 0.15 eV. There the program solves a few k-points and interpolates to the rest, and the search's trials take a coarser mesh. The other methods are such single points on r²SCAN's deciding structures, on 24 k-points, scaled to their own volume of WSi2: PBEsol (330 eV, lengths × 0.9988) and RPBE (330 eV, lengths × 1.011). Lengths, charges and moments are r²SCAN's. A route is a chain of hops that carries Mo on without end, at least partly along the named direction, and its migration barrier is its highest point over that defect's lowest form. A guest and its vacancy or extra atom travel together, within about half the cell's width, so routes on which they part are left out. Of the host's atoms only Si was sent from site to site, so forms and routes with antisites weren't sought, though any that turned up count. They could raise or lower the barrier. Each migration barrier counts from the lowest state in its own cell, so where the boundary binds the mover it can have a higher one than the crystal and still carry more.", "known_errors": "In random cases without a gap, a second search, twice as hard and on another potential, changed the easiest direction's value by 0.03 eV on average (2% of the mean value), and by over 0.1 eV in 4 of 32, and the other direction's by 0.02 eV on average (1% of the mean value), and by over 0.1 eV in 3 of 32. In tests, mostly of metals' grain boundaries, a new search in a cell of about twice the area changed the easiest direction's value by 0.15 eV on average (8% of the mean value), and by over 0.1 eV in 7 of 12, and the other direction's by 0.13 eV on average (6% of the mean value), and by over 0.1 eV in 3 of 11. One ordered boundary or interface at 0 K isn't a real one, which is more disordered and has many routes. In MoSi2 and WSi2 a defect's energy can converge slowly with the cell's size. So a weak binding's sign may differ at a lower coverage. For Si sites at this twin the two cells' errors mostly cancel, so the perfect crystal's usual cell is kept. ", "lab_check": "Too few measurements could be compared to pass or fail our migration barriers in conducting compounds. The mean error of r²SCAN was 1.56 eV for 3 loosely measured activation energies of guests in films of TiN (205% of their size, with all of ours too high). Such measurements disagree widely, and a film may have open gaps between its grains.", "clean_boundary": {"method": "r²SCAN", "crystal": "C11b", "disorientation_deg": 60.27, "energy_J_m2": 1.663, "excess_volume_A": 0.39, "work_of_separation_J_m2": 3.43, "roomiest_hole_radius_A": 2.3, "roomiest_hole_radius_in_the_bulk_A": 1.74, "repeat_in_coincidence_cells": 1, "found_by": "A search of 8,055 trials on interatomic potentials, ranked by the learned PET-MAD, varied the grains' slide, the boundary's number of atoms and its repeat, at the crystal's composition. r²SCAN relaxed the lowest candidates, and this is the lowest of those that ended soundly, or the simplest that ties with it. Another form lies within 3% of its energy."}, "structures": {"of": "Mo in place of Si, with one Si vacancy, at the boundary, relaxed in r²SCAN", "cell_A": [[9.0838, 0.0, 0.0], [4.5419, 9.0292, 0.0], [0.0, 0.0, 28.2656]], "boundary_at_z_A": 14.13, "symbols": "W W W W Si Si Si Si Si Si Si Si Si Si Si Si Si Si Si Si W W W W W W W W W W W W W W W W W W W W W W W W W W W W W W W W W W W W W W W W W W W W W W W W W W W W Si Si Si Si Si Si Si Si Si Si Si Si Si Si Si Si Si Si Si Si Si Si Si Si Si Si Si Si Si Si Si Si Si Si Si Si Si Si Si Si Si Si Si Si Si Si Si Si Si Si Si Si Si Si Si Si Si Si Si Si Si Si Si Si Si Si Si Si Si Si Si Si Si Si Si Si Si Si Si Si Si Si Si Si Si Si Si Si Si Si Si Si Si Si Mo", "lowest_form_A": [[1.14, 0.5, 0.0], [5.68, 0.5, 0.0], [5.68, 5.01, 0.0], [10.22, 5.01, 0.0], [3.41, 3.99, 1.12], [1.14, 2.72, 1.34], [1.14, 2.72, 26.92], [3.41, 3.99, 27.15], [7.95, 3.99, 1.12], [5.68, 2.72, 1.34], [5.68, 2.72, 26.92], [7.95, 3.99, 27.15], [7.95, 8.51, 1.12], [5.68, 7.23, 1.34], [5.68, 7.23, 26.92], [7.95, 8.51, 27.15], [12.49, 8.51, 1.12], [10.22, 7.23, 1.34], [10.22, 7.23, 26.92], [12.49, 8.51, 27.15], [3.41, 1.68, 2.22], [1.14, 2.81, 4.11], [3.41, 3.94, 6.12], [1.13, 0.56, 8.04], [3.4, 1.7, 10.06], [1.13, 2.81, 11.92], [3.38, 3.98, 14.13], [1.13, 2.81, 16.35], [3.4, 1.7, 18.21], [1.13, 0.56, 20.22], [3.41, 3.94, 22.14], [1.14, 2.81, 24.16], [3.41, 1.68, 26.04], [7.95, 1.68, 2.22], [5.68, 2.81, 4.12], [7.95, 3.94, 6.12], [5.68, 0.57, 8.08], [7.95, 1.7, 10.06], [5.68, 2.9, 11.95], [7.97, 3.98, 14.13], [5.68, 2.9, 16.32], [7.95, 1.7, 18.21], [5.68, 0.57, 20.19], [7.95, 3.94, 22.14], [5.68, 2.81, 24.15], [7.95, 1.68, 26.04], [7.95, 6.19, 2.22], [5.68, 7.32, 4.11], [7.95, 8.46, 6.13], [5.68, 5.08, 8.07], [7.95, 6.22, 10.05], [5.68, 7.34, 11.95], [7.77, 8.41, 14.13], [5.68, 7.34, 16.32], [7.95, 6.22, 18.22], [5.68, 5.08, 20.2], [7.95, 8.46, 22.14], [5.68, 7.32, 24.15], [7.95, 6.19, 26.05], [12.49, 6.19, 2.22], [10.22, 7.32, 4.11], [12.49, 8.46, 6.13], [10.22, 5.08, 8.04], [12.49, 6.22, 10.05], [10.22, 7.3, 11.95], [12.66, 8.41, 14.13], [10.22, 7.3, 16.31], [12.49, 6.22, 18.22], [10.22, 5.08, 20.22], [12.49, 8.46, 22.14], [10.22, 7.32, 24.15], [12.49, 6.19, 26.04], [1.14, 0.54, 2.78], [3.41, 3.94, 3.57], [3.41, 1.68, 4.78], [1.14, 0.55, 5.44], [1.14, 2.83, 6.74], [3.41, 1.69, 7.44], [3.41, 3.97, 8.75], [1.13, 2.82, 9.39], [1.14, 0.54, 10.59], [3.42, 3.97, 11.41], [3.39, 1.73, 12.77], [1.14, 0.52, 15.26], [3.39, 1.73, 15.5], [3.42, 3.97, 16.86], [1.13, 0.54, 17.68], [1.13, 2.82, 18.87], [3.41, 3.97, 19.52], [3.41, 1.69, 20.82], [1.13, 2.82, 21.52], [1.14, 0.55, 22.82], [3.41, 1.68, 23.49], [3.41, 3.94, 24.7], [1.14, 0.54, 25.49], [5.68, 0.54, 2.78], [7.95, 3.94, 3.57], [7.95, 1.68, 4.78], [5.68, 0.55, 5.46], [5.68, 2.82, 6.75], [7.95, 1.69, 7.44], [7.94, 3.97, 8.75], [5.68, 2.81, 9.39], [5.68, 0.62, 10.82], [7.93, 3.97, 11.41], [7.97, 1.73, 12.76], [3.44, -0.55, 11.43], [5.68, -0.41, 14.13], [7.97, 1.73, 15.5], [7.93, 3.97, 16.86], [5.68, 0.62, 17.45], [5.68, 2.81, 18.87], [7.94, 3.97, 19.52], [7.95, 1.69, 20.82], [5.68, 2.82, 21.52], [5.68, 0.55, 22.81], [7.95, 1.68, 23.49], [7.95, 3.94, 24.7], [5.68, 0.54, 25.48], [5.68, 5.06, 2.78], [7.95, 8.46, 3.57], [7.95, 6.2, 4.78], [5.68, 5.06, 5.46], [5.68, 7.34, 6.74], [7.95, 6.2, 7.44], [7.96, 8.48, 8.75], [5.68, 7.32, 9.38], [5.68, 5.1, 10.75], [5.68, 9.55, 13.0], [7.88, 6.2, 12.73], [5.68, 2.03, 14.13], [7.88, 6.2, 15.53], [7.98, 8.48, 16.84], [5.68, 5.1, 17.52], [5.68, 7.32, 18.88], [7.96, 8.48, 19.51], [7.95, 6.2, 20.83], [5.68, 7.34, 21.52], [5.68, 5.06, 22.81], [7.95, 6.2, 23.49], [7.95, 8.46, 24.7], [5.68, 5.06, 25.48], [10.22, 5.06, 2.78], [12.49, 8.46, 3.57], [12.49, 6.2, 4.78], [10.22, 5.06, 5.44], [10.22, 7.34, 6.75], [12.49, 6.2, 7.44], [12.48, 8.48, 8.75], [10.22, 7.36, 9.41], [10.22, 5.09, 10.61], [12.46, 8.48, 11.43], [12.56, 6.2, 12.73], [10.22, 5.0, 13.02], [10.22, 5.0, 15.25], [12.56, 6.2, 15.53], [12.46, 8.48, 16.84], [10.22, 5.09, 17.66], [10.22, 7.36, 18.85], [12.48, 8.48, 19.51], [12.49, 6.2, 20.83], [10.22, 7.34, 21.52], [10.22, 5.06, 22.82], [12.49, 6.2, 23.49], [12.49, 8.46, 24.7], [10.22, 5.06, 25.49], [1.13, -3.49, 14.13]], "top_of_the_easiest_route_A": [[1.14, 0.5, 0.0], [5.68, 0.5, 0.0], [5.68, 5.01, 0.0], [10.22, 5.01, 0.0], [3.41, 3.99, 1.12], [1.14, 2.72, 1.34], [1.14, 2.72, 26.92], [3.41, 3.99, 27.15], [7.95, 3.99, 1.12], [5.68, 2.72, 1.34], [5.68, 2.72, 26.92], [7.95, 3.99, 27.15], [7.95, 8.51, 1.12], [5.68, 7.23, 1.34], [5.68, 7.23, 26.92], [7.95, 8.51, 27.15], [12.49, 8.51, 1.12], [10.22, 7.23, 1.34], [10.22, 7.23, 26.92], [12.49, 8.51, 27.15], [3.41, 1.68, 2.21], [1.13, 2.81, 4.09], [3.41, 3.95, 6.09], [1.12, 0.57, 8.01], [3.4, 1.77, 9.99], [1.14, 2.81, 11.92], [3.25, 3.97, 14.13], [1.14, 2.81, 16.37], [3.4, 1.69, 18.26], [1.13, 0.55, 20.24], [3.41, 3.94, 22.16], [1.14, 2.8, 24.17], [3.41, 1.68, 26.06], [7.95, 1.68, 2.2], [5.68, 2.81, 4.09], [7.95, 3.95, 6.1], [5.68, 0.57, 8.01], [7.95, 1.71, 10.03], [5.67, 2.76, 11.89], [8.07, 3.89, 14.21], [5.67, 2.74, 16.4], [7.95, 1.69, 18.25], [5.68, 0.55, 20.25], [7.95, 3.94, 22.16], [5.68, 2.8, 24.17], [7.95, 1.68, 26.06], [7.95, 6.2, 2.21], [5.68, 7.32, 4.09], [7.95, 8.46, 6.1], [5.67, 5.08, 8.03], [7.94, 6.17, 9.95], [5.53, 7.36, 11.93], [7.9, 8.55, 14.29], [5.66, 7.36, 16.33], [7.94, 6.2, 18.24], [5.68, 5.07, 20.23], [7.95, 8.45, 22.17], [5.68, 7.32, 24.17], [7.95, 6.19, 26.06], [12.49, 6.19, 2.21], [10.22, 7.32, 4.09], [12.49, 8.46, 6.09], [10.22, 5.08, 8.01], [12.49, 6.21, 10.01], [10.34, 7.32, 11.9], [12.52, 8.5, 14.15], [10.21, 7.31, 16.37], [12.5, 6.21, 18.24], [10.22, 5.07, 20.24], [12.49, 8.45, 22.17], [10.22, 7.32, 24.17], [12.49, 6.19, 26.06], [1.14, 0.54, 2.76], [3.41, 3.94, 3.56], [3.4, 1.69, 4.76], [1.14, 0.55, 5.42], [1.14, 2.82, 6.72], [3.41, 1.69, 7.41], [3.41, 3.96, 8.72], [1.12, 2.82, 9.37], [1.23, 0.54, 10.57], [3.42, 3.97, 11.38], [3.36, 1.72, 12.77], [1.12, 0.53, 15.25], [3.37, 1.76, 15.5], [3.42, 3.96, 16.89], [1.13, 0.56, 17.69], [1.13, 2.81, 18.9], [3.41, 3.96, 19.54], [3.41, 1.68, 20.86], [1.13, 2.82, 21.55], [1.14, 0.54, 22.85], [3.4, 1.68, 23.51], [3.41, 3.94, 24.71], [1.14, 0.54, 25.5], [5.68, 0.54, 2.76], [7.95, 3.95, 3.56], [7.95, 1.69, 4.76], [5.68, 0.55, 5.42], [5.68, 2.83, 6.72], [7.95, 1.69, 7.41], [7.94, 3.96, 8.73], [5.69, 2.83, 9.34], [5.58, 0.54, 10.59], [7.92, 4.02, 11.42], [7.97, 1.75, 12.77], [5.65, 0.47, 12.99], [5.67, 0.47, 15.25], [7.97, 1.74, 15.49], [7.92, 3.96, 16.89], [5.67, 0.56, 17.68], [5.68, 2.82, 18.94], [7.94, 3.96, 19.55], [7.95, 1.68, 20.86], [5.68, 2.82, 21.56], [5.68, 0.54, 22.85], [7.95, 1.68, 23.51], [7.95, 3.94, 24.71], [5.68, 0.54, 25.5], [5.68, 5.06, 2.77], [7.95, 8.46, 3.56], [7.95, 6.2, 4.76], [5.68, 5.07, 5.43], [5.68, 7.34, 6.72], [7.95, 6.22, 7.4], [7.95, 8.51, 8.82], [5.68, 7.32, 9.34], [5.69, 5.09, 10.76], [5.7, 9.54, 12.99], [7.94, 7.48, 12.06], [5.67, 3.59, 14.14], [7.92, 6.23, 15.45], [7.95, 8.46, 16.93], [5.68, 5.08, 17.53], [5.68, 7.3, 18.92], [7.95, 8.47, 19.56], [7.95, 6.19, 20.85], [5.68, 7.33, 21.55], [5.68, 5.06, 22.83], [7.95, 6.19, 23.51], [7.95, 8.45, 24.71], [5.68, 5.05, 25.5], [10.22, 5.06, 2.76], [12.49, 8.46, 3.55], [12.49, 6.2, 4.76], [10.22, 5.06, 5.42], [10.22, 7.34, 6.72], [12.49, 6.2, 7.4], [12.49, 8.48, 8.71], [10.21, 7.34, 9.37], [10.22, 5.06, 10.57], [12.47, 8.52, 11.32], [12.46, 6.2, 12.76], [10.05, 5.05, 12.96], [10.2, 5.01, 15.24], [12.49, 6.23, 15.5], [12.47, 8.47, 16.89], [10.21, 5.06, 17.68], [10.22, 7.32, 18.9], [12.48, 8.47, 19.56], [12.49, 6.19, 20.86], [10.22, 7.33, 21.55], [10.22, 5.05, 22.85], [12.49, 6.19, 23.51], [12.49, 8.45, 24.71], [10.22, 5.05, 25.5], [1.12, -3.03, 14.11]]}, "run_times": ["search for forms and paths on the learned potential PET-MAD (167 atoms): 1,604 s on 16 vCPUs (AMD EPYC).", "force constants on the learned potential PET-MAD, from which DFT's optimiser starts, 11 runs (167 atoms): 40 to 288 s each on 8 vCPUs (AMD EPYC, Intel Xeon).", "r²SCAN relaxations of forms, paths and saddles in the DFT code, 15 runs (167 atoms): 15 to 202 s each on one H100.", "search for forms and paths on the learned potential PET-MAD, 16 runs (80 to 167 atoms): 2 to 2,881 s each on 8 vCPUs (AMD EPYC, Intel Xeon).", "r²SCAN single point, with a search for lower electronic states, in the DFT code, 13 runs (167 to 168 atoms): 41 to 62 s each on one H100.", "PBEsol stresses of the perfect crystal, for its lattice, in the DFT code (3 atoms): 22 s on 16 vCPUs (AMD EPYC).", "PBEsol single point, with a search for lower electronic states, in the DFT code, 3 runs (167 atoms): 22 to 35 s each on one H100.", "RPBE stresses of the perfect crystal, for its lattice, in the DFT code (3 atoms): 25 s on 16 vCPUs (AMD EPYC).", "RPBE single point, with a search for lower electronic states, in the DFT code, 3 runs (167 atoms): 21 to 24 s each on one H100.", "PBEsol single point, with a search for lower electronic states, in the DFT code (168 atoms): 23 s on one H200.", "RPBE single point, with a search for lower electronic states, in the DFT code (168 atoms): 29 s on one H200.", "r²SCAN relaxations of forms, paths and saddles in the DFT code, 3 runs (80 atoms): 251 to 890 s each on 8 vCPUs (AMD EPYC 9755, Intel Xeon 6975P-C).", "r²SCAN single point, with a search for lower electronic states, in the DFT code, 5 runs (80 to 81 atoms): 262 to 525 s each on 8 vCPUs (AMD EPYC, AMD EPYC 9755).", "PBEsol single point, with a search for lower electronic states, in the DFT code, 3 runs (80 to 81 atoms): 87 to 217 s each on 8 vCPUs (AMD EPYC, AMD EPYC 9755).", "RPBE single point, with a search for lower electronic states, in the DFT code, 3 runs (80 to 81 atoms): 117 to 176 s each on 8 vCPUs (AMD EPYC, AMD EPYC 9755)."]}